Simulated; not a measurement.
{"formula": "In4GaBr5", "space_group": "I4/m", "property": "Bader charges", "method": {"name": "r²SCAN+rVV10, with Bader's analysis of the density", "program": "our DFT code", "known_error": "In our tests on over 100 crystals, our DFT code's and VASP's mean charges of an element differed by 0.01 e in the median, and by about 0.3 e at most, in perchlorates, where our DFT code's match a calculation with all the electrons."}, "notes": ["A Bader charge is not an oxidation state: in a salt it's usually smaller, and in an alloy it also counts how the atoms share the space.", "Our own script averages the atoms' charges, and gives any maximum of the density on a bond between two like atoms of a non-metal or metalloid to those atoms.", "The remaining notes are on the crystal's structure and ground state.", "The gap of a halide in r²SCAN+rVV10 is typically 25 to 35% too narrow, by our tests."], "structure": {"cell": {"a": 10.279, "c": 6.372}, "sites": [["In", "8h", 0.1912, 0.4091, 0], ["Ga", "2a", 0, 0, 0], ["Br", "2b", 0, 0, 0.5], ["Br", "8h", 0.1211, 0.7311, 0]], "relaxed_in": "r²SCAN+rVV10", "starting_structure": "a calculated one from the Alexandria database"}, "values": {"mean_charges_e": {"In": 0.71, "Ga": 0.66, "Br": -0.7}, "mean_basin_volumes_Å3": {"In": 31.5, "Ga": 23.5, "Br": 37.4}}, "ground_state": {"method": "r²SCAN+rVV10", "program": "our DFT code", "energy_above_hull_meV_per_atom": 100, "magnetic_order": "none"}, "notes_on_the_results": {"notes": ["The remaining notes are on the crystal's structure and ground state.", "The crystal's relaxation began in space group I4 with 10 atoms in the primitive cell, and ended within 0.03 Å of the higher symmetry of space group I4/m."]}, "run_times": {"this_property": ["Our DFT code, r²SCAN+rVV10 single point with Bader charges (10 atoms, 108 k-points): 30 s on 4 vCPUs (Intel Xeon)."]}}